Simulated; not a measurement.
{"formula": "TlCaCl3", "space_group": "Cmcm", "property": "effective masses", "method": {"name": "r²SCAN+rVV10 without spin–orbit coupling or phonons, as the bare bands' conductivity masses, averaged over each edge's carriers at 300 K", "program": "The DFT code and BoltzTraP2 26.3.1", "known_error": "Without spin–orbit coupling, masses in compounds of Tl, Pb, Bi, Po or At can be far off, and in our tests on two lead chalcogenides were about four times the measured ones or more."}, "notes": ["A carrier's mass is the harmonic mean over directions.", "The distance to the next band is the least at one k-point, among the states within 0.1 eV of the edge.", "Spin–orbit coupling on its heavy atoms can change the masses markedly.", "Coordinates of k are in the reciprocal axes of the conventional cell.", "The remaining notes are on the crystal's structure and ground state.", "Without spin–orbit coupling, the gap in r²SCAN+rVV10 of a halide of Tl or Pb is typically about 10% too narrow.", "With spin–orbit coupling a gap in r²SCAN+rVV10 is usually too narrow, so it needn't be nearer the real one than the gap without."], "caution": "The crystal's structure or ground state is in some doubt; see the notes after the results.", "structure": {"cell": {"a": 4.04, "b": 13.256, "c": 10.3}, "sites": [["Tl", "4c", 0, 0.2566, 0.25], ["Ca", "4a", 0, 0, 0], ["Cl", "4c", 0, 0.9382, 0.25], ["Cl", "8f", 0, 0.3652, 0.5457]], "relaxed_in": "r²SCAN+rVV10", "starting_structure": "a calculated one from the Materials Project"}, "values": {"electron_mass_mₑ": 0.98, "electron_masses_by_direction_mₑ": {"along a": 0.57, "along b": 1.4, "along c": 1.6}, "electron_density_of_states_mass_mₑ": 1.2, "effective_density_of_conduction_states_at_300_K_per_cm3": 3.1e+19, "conduction_bottom_at": "zone-boundary point k = (0, 1, 0)", "distance_to_the_next_conduction_band_eV": 0.0, "hole_mass_mₑ": 2.0, "hole_masses_by_direction_mₑ": {"along c": 1.6, "along a": 2.3, "along b": 2.4}, "hole_density_of_states_mass_mₑ": 1.8, "effective_density_of_valence_states_at_300_K_per_cm3": 6.2e+19, "valence_top_at": "Γ", "distance_to_the_next_valence_band_eV": 0.26}, "ground_state": {"method": "r²SCAN+rVV10", "program": "dft", "energy_above_hull_meV_per_atom": 0, "magnetic_order": "none"}, "notes_on_the_results": {"notes": ["The remaining notes are on the crystal's structure and ground state.", "Learned potentials relaxed some other structures of this formula and put them higher, and DFT didn't calculate them, so one may still be lower."]}, "run_times": {"this_property": ["r²SCAN+rVV10 single point with band energies, 5 runs (10 atoms, 48 k-points): from 4 s (bands at 50 k-points) to 13 s (bands at 320 k-points) on 16 vCPUs, summing to 40 s.", "BoltzTraP2, band interpolation and Boltzmann transport (10 atoms, 4 bands, 491 irreducible k-points): 3 s on 4 vCPUs (AMD EPYC).", "Together these used 11 vCPU-minutes."]}}